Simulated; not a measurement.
{"formula": "Cr3Ir5", "space_group": "I4/mmm", "property": "orbital make-up of the electronic states", "method": {"name": "r²SCAN, with Löwdin's projections of the states", "program": "our DFT code", "known_error": "In our tests on 61 crystals, our DFT code and VASP agreed within 0.05 eV on a centre and 1 point on a share nine times in ten, but another choice of orbitals often changes a share by 10 to 60% of itself, and typically moves a centre by 0.1 eV, or by 0.3 for an early metal's d and 0.7 for a metal's p."}, "notes": ["Our DFT code projects the states on free atoms' orbitals, made orthogonal by Löwdin's method, and our own script averages over energy, so counts and shares are approximate.", "A shell's centre is the mean energy of the middle 80% of its filled states, over all its element's atoms, and its marks are the means around their 10% and 90% points. Its count includes its share of the bonds, so a formally empty shell has one too.", "Energies are from the Fermi level, and states are counted down to −12 eV, or −17 for Cr 3d. A shell may have gaps between its marks, so its centre is a mean and needn't be a level. Weight in a distant band can pull a mark far out, and the centre too.", "Densities of states are of both spins, and are converged to about 5%, except beside narrow peaks and in dips. Those at the Fermi level are averaged over about 0.1 eV, so beside a steep edge they take in its tail.", "The rest of the states lies in shells that aren't named, such as most elements' outer s, or in no orbital, as between the atoms. Most metals' empty p shells aren't projected on, so their neighbours' counts and shares take in part of that weight.", "These states are calculated without spin–orbit coupling, which would split Ir 5d.", "The remaining notes are on the crystal's structure and ground state.", "r²SCAN can give a metal moments that are too large, or that the real one lacks, and can choose the wrong order.", "r²SCAN's large moments on Cr made several metals' volumes over 5% too large in our tests."], "structure": {"cell": {"a": 3.808, "c": 15.135}, "sites": [["Cr", "2a", 0, 0, 0], ["Cr", "4e", 0, 0, 0.2477], ["Ir", "2b", 0, 0, 0.5], ["Ir", "8g", 0, 0.5, 0.1252]], "relaxed_in": "r²SCAN", "starting_structure": "a calculated one from the Alexandria database"}, "values": {"filled_shells": {"Cr 3d": {"electrons_per_atom": 5.0, "centre_eV": -2.14, "lower_mark_eV": -5.1, "upper_mark_eV": -0.5}, "Ir 5d": {"electrons_per_atom": 7.9, "centre_eV": -3.53, "lower_mark_eV": -6.0, "upper_mark_eV": -0.9}}, "states_at_the_fermi_level_per_eV_per_atom": 0.68, "mean_states_per_eV_per_atom_in_ranges_from_the_fermi_level": {"−1.5 to 0 eV": 1.21, "−0.3 to 0 eV": 0.81, "0 to 0.3 eV": 0.58, "0 to 1.5 eV": 0.69}, "shares_at_the_fermi_level_percent": {"Ir 5d": 53, "Cr 3d": 37, "the rest": 10}, "states_at_the_fermi_level_per_eV_per_atom_of_its_element": {"Cr 3d": 0.67, "Ir 5d": 0.57}}, "ground_state": {"method": "r²SCAN", "program": "our DFT code", "energy_above_hull_meV_per_atom": 0, "magnetic_order": "antiferromagnetic"}, "notes_on_the_results": {"notes": ["Within 1.5 eV of the Fermi level the density of states, per eV and atom and averaged over about 0.1 eV, is highest (1.51) at −1.15 eV. Within 1.5 eV of the Fermi level it is lowest (0.50) at +0.45 eV."]}, "run_times": {"this_property": ["Our DFT code, r²SCAN single point with density of states (16 atoms, 243 k-points, 1,445-point k-mesh for the density of states, spin-polarised): 40 s on 16 vCPUs (Intel Xeon)."]}}